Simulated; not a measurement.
{"formula": "BiTeCl", "space_group": "P6_3mc", "property": "the band gap in LAK, TASK, mTASK or HLE17, semilocal stand-ins for a hybrid", "method": {"name": "a meta-GGA made for gaps, starting from the crystal as relaxed in r²SCAN+rVV10", "program": "VASP 6.6.1", "settings": {"functional": "TASK"}, "run_in": "TASK", "in_general": "Each meta-GGA is self-consistent on the ground state's structure and magnetic order, without spin–orbit coupling. Against measured gaps, our mean signed errors for s–p semiconductors and for insulators over 4.5 eV were: TASK +0.1 and −0.5 eV, mTASK +0.4 and +0.5, LAK −0.2 and −2.4, HLE17 −0.3 and −1.7, and r²SCAN −0.6 and −2.5. All were low for oxides with empty d shells, and TASK averaged −0.7 in oxides and fluorides. VASP gives the levels, and our own scripts find the band edges. Any check in GPAW calls Libxc through a wrapper of our own for LAK and HLE17, and makes some of its PAW files afresh.", "caveats": ["With Tl, Pb or Bi, TASK's gaps lay 0.9 eV over the measured ones on average in our 15 tests, partly for want of spin–orbit coupling."]}, "notes": ["With Tl, Pb or Bi, TASK's gaps lay 0.9 eV over the measured ones on average in our 15 tests, partly for want of spin–orbit coupling."], "values": {"band_gap_in_TASK_in_eV": 2.18, "excess_of_the_least_direct_gap_over_the_band_gap_in_TASK_in_eV": 0.02}, "structure": {"cell": {"a": 4.257, "c": 12.628}, "sites": [["Bi", "2b", "1/3", "2/3", 0], ["Te", "2b", "1/3", "2/3", 0.3619], ["Cl", "2a", 0, 0, 0.1324]], "relaxed_in": "r²SCAN+rVV10", "starting_structure": "a calculated one from the Materials Project"}, "notes_on_the_results": {"notes": ["Band gap in TASK, by VASP, on the structure that r²SCAN+rVV10 gave: 2.18 eV, indirect, from a point near k = (0.03, 0.03, 0) to Γ. At their nearest, the two edges' k-points lie 0.09 Å⁻¹ apart. The least direct gap is 2.19 eV, at Γ. Here k is in the reciprocal axes of the conventional cell.", "Band gap in r²SCAN+rVV10 itself, by our DFT code in the ground state: 1.51 eV, indirect, from a point near k = (0.03, 0.02, 0) to Γ."]}, "run_times": {"this_calculation": ["VASP, TASK ground state and band-edge search (6 atoms, 54 k-points): 1.7 min on 16 vCPUs (AMD EPYC)."]}}